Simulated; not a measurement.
{"formula": "Bi2PdZrO6", "space_group": "C2", "property": "point defect", "of": {"defect": "Tm on Bi's site"}, "method": {"name": "DD-RSH-CAM supercell at one k-point, with the atoms held where r²SCAN left them after a search in PBEsol, and corrected for its size, with the 4f electrons of Tm held in the core, as many as Tm³⁺ has", "program": "VASP 6.6.1, with our DFT code for the band gap and the permittivities, and pydefect 0.10.1 for the correction", "known_error": "This sort of defect wasn't checked systematically, but donors' levels deeper than 0.1 eV were 0.4 eV from measured ones on average, and anion vacancies' 0.2 eV; any level at which the 4f shell of Tm gains or loses an electron is missing, and so is any charge that needs one."}, "notes": ["Charges from +2 to −2 were calculated, in a supercell of 60 atoms whose images lie 10.0 Å apart. There, at one mean-value k-point, away from Γ, VASP relaxed 17 defect structures with PBEsol, and then, with r²SCAN, the best at each charge that the defect held. A relaxation stops, often at its first step in the second functional, once it is predicted to gain under 4 meV more in the first or 8 meV in the second, and that gain is counted. One that runs out of steps may have up to 50 meV left. The size correction (after Kumagai and Oba) uses a static permittivity of 28 to 106 by axis.", "The 4f electrons of Tm are held in the core, so any band edge, level or trapping that they would bring is left out.", "An electron that might trap itself beside it wasn't sought. Only the nearest neighbours are listed, so longer bonds may be left out.", "The remaining notes are on the crystal's structure and ground state.", "In our tests on compounds of Rh, Ir, Pd, Pt or Au with oxygen or a halogen, the gap in r²SCAN was typically 30 to 50% narrower than HSE06's, which may itself be too wide."], "caution": "Some of these results are doubtful; see the notes after them.", "values": {"host_band_gap_eV": 3.34, "stable_charges": null, "transition_levels": [{"charges": "+1/0", "above_valence_band_eV": null, "below_conduction_band_eV": null}]}, "structure": {"cell": {"a": 10.788, "b": 5.558, "c": 5.013, "beta": 109.64}, "sites": [["Bi", "4c", 0.2418, 0, 0.7317], ["Pd", "2a", 0, 0.9525, 0], ["Zr", "2b", 0, 0.4407, 0.5], ["O", "4c", 0.0864, 0.6979, 0.3004], ["O", "4c", 0.0894, 0.1953, 0.3003], ["O", "4c", 0.181, 0.3901, 0.813]], "relaxed_in": "r²SCAN", "starting_structure": "a calculated one from the Alexandria database"}, "ground_state": {"method": "r²SCAN", "program": "our DFT code", "energy_above_hull_meV_per_atom": 109, "magnetic_order": "none"}, "notes_on_the_results": {"notes": ["VASP then ran DD-RSH-CAM on three of the defect's structures and on the perfect cell, with the atoms held. Those are the states that were stable in r²SCAN or might become so, and the hybrid hasn't tested any other charge. The valence-band top is the perfect cell's highest level, moved by r²SCAN's step from its k-point to the true top, and the gap of 3.3 eV is DD-RSH-CAM's by our DFT code. These values leave out spin–orbit coupling, which narrows the ground state's gap by 0.09 eV. DD-RSH-CAM's share of exact exchange falls from 100% at short range to 14% at long range, which is the inverse of the crystal's electronic permittivity, and is half way between at 0.3 Å. Where a band edge is made of d levels whose shell isn't full, DD-RSH-CAM's gap can be far too wide: by 1 to 3 eV in the monoxides from MnO to NiO (Liu et al., 2020, J. Phys.: Condens. Matter 32, 015502). In our tests it is 0.7 eV too wide in TiO₂, whose shell is empty, and in LiCoO₂, whose cobalt has no moment, it is 6.5 eV where HSE06 gives 4.2.", "The study in r²SCAN has these doubts. A hole traps itself beside it by 0.12 eV, and in the perfect crystal by perhaps 0.19 eV, so the defect hardly binds it, and the energy and levels at a charge of +1 aren't counted. The hybrid ran only on its structures, so a level beside a charge of +1 isn't settled here either.", "As the Fermi level rises through the gap, the defect's charge seems to go from +1 to 0. (+1/0) isn't settled, and came out 0.31 eV above the valence-band top and 3.03 eV below the conduction-band bottom. No negative state was found to be stable in the gap.", "Counting from the valence-band top, the study from r²SCAN's energies, in HSE06's gap of 2.6 eV, has (+1/0) at 0.12 eV. That puts (+1/0) 2.49 eV below HSE06's conduction-band bottom. That study's energy at a charge of +1 isn't plain r²SCAN's, whose self-interaction tends to spread a carrier. The trapped hole's energy is taken from its orbital, as calculated in the same structure without that carrier. Not all of that study's levels are settled.", "At a charge of 0, it has 6 O at 2.17 to 2.44 Å, where Bi had 5 O at 2.21 to 2.53 Å. At a charge of +1, with one unpaired electron and 63% of the atoms' spin on one O and one Pd, it has 6 O at 2.20 to 2.44 Å, where Bi had 5 O at 2.21 to 2.53 Å.", "At a charge of +2, DD-RSH-CAM leaves a force of 1.6 eV/Å, net of any in the perfect cell, on an atom of a localised state that misses being stable by 0.03 eV, so that state might gain up to some tenths of an eV by relaxing."]}, "run_times": {"this_property": ["Our DFT code, r²SCAN DFPT permittivity and Born charges with their ground state (10 atoms, 120 k-points, further k-points of its own for the field's response): 44 s on 16 vCPUs (Intel Xeon).", "Our DFT code, RPA@r²SCAN dielectric matrix at one q-point with its ground state (10 atoms, 6 k-points, 1,271 empty bands, 150 eV screening cutoff): 21 s on 16 vCPUs (Intel Xeon).", "Our DFT code, DD-RSH-CAM single point (10 atoms, 135 k-points): 1.9 min on 16 vCPUs (Intel Xeon).", "Our DFT code, DD-RSH-CAM's screened stand-in single point with band energies (10 atoms, 135 k-points, bands at 6 k-points): 2.5 min on 16 vCPUs (Intel Xeon).", "Our DFT code, r²SCAN single point (10 atoms, 72 k-points): 8 s on 4 vCPUs (Intel Xeon).", "Our DFT code, HSE06 single point with band energies (10 atoms, 135 k-points, bands at 6 k-points): 1.9 min on 16 vCPUs (AMD EPYC).", "Our DFT code, r²SCAN single point with band energies (10 atoms, 135 k-points, bands at 4 k-points): 17 s on 4 vCPUs (Intel Xeon).", "Our DFT code, r²SCAN DFPT Γ-point phonons, permittivity and Born charges with their ground state (10 atoms, 120 k-points, further k-points of its own for the field's response): 79 s on 16 vCPUs (AMD EPYC).", "Our DFT code, r²SCAN DFPT Γ-point phonons with their ground state (10 atoms, 480 k-points): 2.1 min on 16 vCPUs (Intel Xeon).", "pydefect, finite-size charge corrections, 21 runs: 2 to 4 s each on 4 vCPUs (AMD EPYC), summing to 60 s.", "Its runs, timed or not, include those on the perfect crystal, and the semilocal search for the defect's structures."]}}